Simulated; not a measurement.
{"formula": "Ba3Ag2Ge2", "space_group": "C2/m", "property": "plasma frequency and Fermi velocity", "method": {"name": "r²SCAN", "program": "The DFT code and BoltzTraP2 26.3.1", "known_error": "In our tests on 28 metals, its plasma frequencies missed the measured ones by 13% in the median and were mostly too high, most of all in the magnets Fe and FeSn, at 1.7 and 2.6 times the measured."}, "notes": ["BoltzTraP2 interpolated the bands from 262 irreducible k-points. The sums over the Fermi surface are at 300 K, without spin–orbit coupling. The plasma frequency is Drude's, unscreened. All electrons are taken to have one mean free path λ, which isn't calculated. Correlations that make electrons heavier are left out."], "structure": {"cell": {"a": 12.004, "b": 4.949, "c": 8.024, "beta": 109.62}, "sites": [["Ba", "2a", 0, 0, 0], ["Ba", "4i", 0.1766, 0, 0.6312], ["Ag", "4i", 0.3124, 0, 0.0781], ["Ge", "4i", 0.4778, 0, 0.6462]], "relaxed_in": "r²SCAN", "starting_structure": "a calculated one from the Alexandria database"}, "values": {"plasma_frequency_eV": 2.33, "rms_fermi_velocity_1e5_m_per_s": 3.16, "resistivity_times_mean_free_path_1e-16_ohm_m2": 31.4, "lowest_plasma_frequency_eV": 1.15, "highest_plasma_frequency_eV": 2.96, "resistivity_times_mean_free_path_along_best_axis_1e-16_ohm_m2": 21.2, "resistivity_times_mean_free_path_along_worst_axis_1e-16_ohm_m2": 104}, "ground_state": {"method": "r²SCAN", "program": "dft", "energy_above_hull_meV_per_atom": 56, "magnetic_order": "none"}, "notes_on_the_results": {"notes": ["The plasma frequency is 2.96 eV along b, 2.49 at 25° from [101] and 1.15 at 2° from [10−1], with a root mean square of 2.33. On their own k-mesh, these sums have 0.67 states per eV and atom at the Fermi level.", "The resistivity times λ is 21.2 × 10⁻¹⁶ Ω m² along b, 25.7 at 24° from the normal to the ab plane and 104 at 3° from [10−1], with a harmonic mean of 31.4."]}, "run_times": {"this_property": ["r²SCAN single point with band energies, 3 runs (7 atoms, 240 k-points): from 12 s (bands at 109 k-points) to 17 s (bands at 320 k-points) on 16 vCPUs (AMD EPYC), summing to 41 s.", "BoltzTraP2, band interpolation and Boltzmann transport, 2 runs (7 atoms, 3 bands): 3 s (109 irreducible k-points) and 3 s (262 irreducible k-points) on 4 vCPUs (AMD EPYC).", "Together these used 11 vCPU-minutes."]}}